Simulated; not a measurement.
{"formula": "Th2Fe2In", "space_group": "Cmmm", "property": "Bader charges", "method": {"name": "r²SCAN, with Bader's analysis of the density", "program": "our DFT code", "known_error": "In our tests on over 100 crystals, our DFT code's and VASP's mean charges of an element differed by 0.01 e in the median, and by about 0.3 e at most, in perchlorates, where our DFT code's match a calculation with all the electrons."}, "notes": ["A Bader charge is not an oxidation state: in a salt it's usually smaller, and in an alloy it also counts how the atoms share the space.", "Our own script averages the atoms' charges, and gives any maximum of the density on a bond between two like atoms of a non-metal or metalloid to those atoms.", "Electrons between the atoms, as in an electride, count as an atom's unless the density has a maximum there.", "The values leave out spin–orbit coupling.", "The remaining notes are on the crystal's structure and ground state.", "r²SCAN puts the magnetic metals Cr, Fe and Co too low in energy beside many of their compounds, so one that has been made can seem unstable, most of all where that element is among its competing phases.", "r²SCAN can give a metal moments that are too large, or that the real one lacks, and can choose the wrong order."], "caution": "The crystal's structure or ground state is in some doubt; see the notes after the results.", "values": {"mean_charges_e": {"Th": 1.3, "Fe": -0.85, "In": -0.9}, "mean_basin_volumes_Å3": {"Th": 25.2, "Fe": 17.7, "In": 30.3}}, "structure": {"cell": {"a": 4.131, "b": 14.284, "c": 3.937}, "sites": [["Th", "4i", 0, 0.1381, 0], ["Fe", "4j", 0, 0.2946, 0.5], ["In", "2c", 0.5, 0, 0.5]], "relaxed_in": "r²SCAN", "starting_structure": "a calculated one from the Open Quantum Materials Database"}, "ground_state": {"method": "r²SCAN", "program": "our DFT code", "energy_above_hull_meV_per_atom": 57, "magnetic_order": "antiferromagnetic"}, "notes_on_the_results": {"notes": ["The remaining notes are on the crystal's structure and ground state.", "In its magnetic order, a distortion shifts atoms by up to 0.03 Å, which is averaged out in the structure that is given."]}, "run_times": {"this_property": ["Our DFT code, r²SCAN single point with Bader charges (20 atoms, 192 k-points, spin-polarised): 1.8 min on 16 vCPUs (Intel Xeon)."]}}